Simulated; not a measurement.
{"title": "SnCl₃* + H* → SnCl₂* + HCl(g), at two bonded surface atoms (Si–SnCl₃ and Si–H) on otherwise H-covered Si(110)", "sort": "elimination from an adsorbed fragment", "process": "epitaxy on Si from the vapour, or its doping, pretreatment or contamination", "equation": "SnCl₃* + H* → SnCl₂* + HCl(g)", "surface": "H-covered Si(110): unreconstructed. Each dangling bond bears H, except at the reacting site. The site is two bonded surface atoms (Si and Si), of which the first bears SnCl₃ and the second H. In the equation, * marks a group on the surface.", "series": [{"series": "elimination from an adsorbed fragment, as the reaction changes (crystal: Si; face: (110); cover of the other sites: H; site: two bonded surface atoms)", "what_changes": "the reaction", "here": "SnCl₃* + H* → SnCl₂* + HCl(g), at two bonded surface atoms (Si–SnCl₃ and Si–H)"}, {"series": "elimination from an adsorbed fragment, as the face changes (reaction: SnCl₃* + H* → SnCl₂* + HCl(g); crystal: Si; cover of the other sites: H)", "what_changes": "the face", "here": "(110), at two bonded surface atoms (Si–SnCl₃ and Si–H)"}, {"series": "elimination from an adsorbed fragment, as the crystal changes (reaction: SnCl₃* + H* → SnCl₂* + HCl(g); face: (110); cover of the other sites: H; site: two bonded surface atoms)", "what_changes": "the crystal", "here": "Si, at two bonded surface atoms (Si–SnCl₃ and Si–H)"}, {"series": "elimination from an adsorbed fragment, as the site's atoms change (reaction: SnCl₃* + H* → SnCl₂* + HCl(g); crystal: Si; face: (110); cover of the other sites: H; site: two bonded surface atoms)", "what_changes": "the site's atoms", "here": "at two bonded surface atoms (Si–SnCl₃ and Si–H)"}], "method": {"slab": "The slab has 5 atomic layers, and was built at the bulk's r²SCAN+rVV10 lattice constants. Its lowest layer is held, as is the underside's ending of H. The top's reconstruction and cover were chosen, and weren't tested against others. For this record DFT relaxed all but the 24 held atoms of the slab's 87 (SnSi₆₀H₂₃Cl₃), in a periodic cell of 11.53 by 10.87 Å at 90° (1.25 nm²) that is 25 Å high. Any DFT that went into making the slab beforehand, as for its lattice constants, was done in our DFT code, another plane-wave PAW code.", "dft": "Plane-wave PAW DFT in VASP 6.6.1, with a cutoff of 500 eV, a 2×2 mesh of k-points shifted from Γ by 0.5 and 0.5 of a step, Gaussian smearing of 0.02 eV and a dipole correction. Each gas is one molecule in a box, at the same cutoff. The PAW datasets are VASP's Cl_h, H_GW, Si and Sn_d, whose projectors are applied in real space on slabs. Structures were converged on r²SCAN+rVV10's own forces, to 0.03 eV/Å unless a doubt says otherwise, by our optimiser, in which a learned potential only chooses the next point, or for some of this step's minima by a preconditioned L-BFGS on DFT's forces alone. Each energy is then a single point from a fresh start, with its total moment held at a whole number. Where a closed shell on a slab had orbitals that polarise easily, or a narrow gap, a start with opposed moments was tried too, and a triplet if that won, if the gap was narrow or, in r²SCAN+rVV10, if one atom had filled and empty levels close together. A molecule with a small gap was tried at other total moments. Other methods began from r²SCAN+rVV10's moments, and on a slab kept an open shell's total. The lowest state is given, and that search can miss a lower one. The values in HSE06-D3(BJ), rev-vdW-DF2 and RPBE are such single points on r²SCAN+rVV10's structures, and not those methods' own minima or saddles. RPBE has no dispersion term, so can put a state that dispersion binds, as it does a large adsorbed molecule, far too high. Short launches in RPBE start each run, seed its spins, and print the charges of r²SCAN+rVV10's orbitals, which they then hold still. Their energies and forces, of which VASP can warn, aren't used.", "search": "Paths were searched with the potential PET-MAD (PET-MAD-S 1.6, learned from r²SCAN without spin), with D3(BJ) added. From 6 choices of reacting atoms it relaxed 95 poses with the bonds half made, tried to climb from 12 of them to saddles, and drove the bonds from 10 other starts, and found 19 paths, repeats included. The choices were of these sorts: the group's Cl leaves with the other site's H; the group's Cl leaves with the other site's H, and its Sn atom bonds to that site. One of the lowest paths was then tried in DFT. A path, or another reaction altogether, may exist."}, "known_errors": ["This sort of step hasn't been checked against measurements. Where 17 of our saddles' energies from the gas were set against experiments, mostly for small molecules on silicon and metals, r²SCAN+rVV10 was off by 0.38 eV on average (70% of their mean size), and too low in 16. On the same structures the error was 0.30 eV (55%) in rev-vdW-DF2, 0.28 eV (51%) in RPBE. These checks, and any counts of repeated searches, are from calculations in our DFT code, another code. On our DFT code's structures for 81 cases, VASP's barriers and energies differed from that code's by a mean 0.016 eV in r²SCAN+rVV10 (1.4% of their mean size), by 0.009 eV or less in HSE06-D3(BJ) and RPBE (under 1%), and by 0.031 eV in rev-vdW-DF2 (3%). In the 38 quickest of 64 cases that were repeated whole, r²SCAN+rVV10's values differed by a median 0.013 eV (1%). But three of those searches ended with another path or site, and had values up to fourfold, or 1.5 eV, apart.", "In 94 random steps of this kind, a second search with two to four times the tries found a path more than 0.1 eV lower, or one with no barrier, in 6, where barriers averaged 1.0 eV. Six slower ones hadn't ended, and neither search can find a mechanism that wasn't among its routes.", "In our DFT code, a finer k-mesh moved barriers and reaction energies by under 0.01 eV on average (under 1%), and by 0.17 eV at most.", "Energies are electronic ones, extrapolated to no smearing, with no zero-point, thermal or entropy terms and no spin–orbit coupling. They hold for this slab and coverage, and the slab's size wasn't varied for this case."], "reacting_bonds": {"where_the_product's_search_began": "the group's Cl leaves with the other site's H", "bonds_to_form": ["Cl86–H83"], "bonds_to_break": ["Sn84–Cl86", "Si2–H83"]}, "outcome": "No path for this step was found, so the barrier is unknown. One search ended thus: “The search hadn't ended after 229 DFT calculations.” The product is the lowest that a separate search with the potential found, relaxed by DFT.", "values": [{"quantity": "barrier", "definition": "No path was found.", "eV": null}, {"quantity": "reaction energy", "definition": "The energy of the products apart less that of the surface before the step. It's negative where the step releases energy.", "eV": null, "withheld_because": ["In the product a second Cl has passed from the Sn to the site that lost its H, so this isn't the equation's energy."]}], "notes": ["HSE06-D3(BJ)'s exact exchange is on VASP's coarser grid (PRECFOCK = Fast). "], "states": {"about": "All of these are r²SCAN+rVV10's, unless a key names another method. An atom's number is its place in the cell, and a bonded neighbour is any atom within about 1.3 times the sum of the covalent radii, which at a saddle can be a mere contact. Energies count from the surface before the step, with any arriving gas far away. Stiff vibrations are the harmonic ones above 1300 cm⁻¹, of the atoms around the reacting bonds alone. A slab's gap and edges are those of the whole thin slab at its k-points, surface states and underside included, so they aren't the material's own. Those points omit Γ, so they can overstate even the slab's gap, and serve only to compare states. Where a molecule has no bound empty level, its LUMO is a state of its box. The dipole is the whole cell's, and is positive where its positive end is on top. Bader's charges are left out where their basins were doubtful, and on a slab with covalent bonds between like atoms, where their signs can mislead. Hirshfeld's are on another scale, and are usually several times smaller. ", "in_order": [{"state": "the surface before the step", "is": "a minimum", "energy_eV": 0.0, "lengths_Å": {"Cl86–H83": 3.23, "Sn84–Cl86": 2.34, "Si2–H83": 1.49}, "stiff_vibrations_per_cm": [2168, 2174], "bonded_neighbours_Å": {"Si2": "H83 1.49, Si4 2.34, Si5 2.35, Si14 2.35", "H83": "Si2 1.49", "Sn84": "Cl85 2.34, Cl87 2.34, Cl86 2.34, Si5 2.63", "Cl86": "Sn84 2.34"}, "hirshfeld_charges_e": {"Si2": 0.06, "H83": -0.06, "Sn84": 0.43, "Cl86": -0.17}, "gap_eV": {"r²SCAN+rVV10": 2.05, "HSE06-D3(BJ)": 2.48}, "band_edges_from_the_vacuum_eV": {"r²SCAN+rVV10": {"highest_filled": -6.25, "lowest_empty": -4.2}, "HSE06-D3(BJ)": {"highest_filled": -6.48, "lowest_empty": -4.0}}, "dipole_e_Å": -0.65}, {"state": "the surface after the step", "is": "a minimum", "stiff_vibrations_per_cm": [2140], "bonded_neighbours_Å": {"Si2": "Cl85 2.09, Si4 2.34, Si5 2.35, Si14 2.37", "Sn84": "Cl87 2.40, Si5 2.73"}, "hirshfeld_charges_e": {"Si2": 0.09, "Sn84": 0.34}, "gap_eV": {"r²SCAN+rVV10": 1.68, "HSE06-D3(BJ)": 2.15}, "band_edges_from_the_vacuum_eV": {"r²SCAN+rVV10": {"highest_filled": -5.64, "lowest_empty": -3.96}, "HSE06-D3(BJ)": {"highest_filled": -5.88, "lowest_empty": -3.73}}, "dipole_e_Å": -0.27, "other_bonds_since_the_reactants": "Si2–Cl85 formed, and Sn84–Cl85 parted"}, {"state": "the leaving gas", "is": "a molecule of HCl", "lengths_Å": {"Cl86–H83": 1.28}, "stiff_vibrations_per_cm": [2970], "bonded_neighbours_Å": {"H83": "Cl86 1.28", "Cl86": "H83 1.28"}, "hirshfeld_charges_e": {"H83": 0.11, "Cl86": -0.11}, "homo_lumo_gap_eV": {"r²SCAN+rVV10": 7.79, "HSE06-D3(BJ)": 8.31}}]}, "structures": {"about": "Positions in Å of the reacting groups and the atoms that hold them, with the vacuum along +z. The slab is periodic in its plane, so two bonded atoms may be printed a cell apart. The minima and saddles are r²SCAN+rVV10's.", "the surface before the step": "Si2 3.82 1.35 14.87; Si4 1.92 2.71 14.88; Si5 5.77 2.67 14.84; Si14 3.85 -0.01 12.96; H83 3.86 0.47 16.08; Sn84 5.76 3.62 17.29; Cl85 5.77 5.82 18.10; Cl86 3.91 2.72 18.40; Cl87 7.60 2.69 18.40", "the surface after the step": "Si2 3.90 1.47 14.86; Si4 1.93 2.74 14.86; Si5 5.82 2.82 14.94; Si14 3.86 0.02 13.00; Sn84 6.01 4.44 17.13; Cl85 3.88 0.33 16.62; Cl87 7.69 3.06 18.15"}, "run_times": ["relaxations with the learned potential PET-MAD and D3(BJ) (87 atoms): 21 s on 8 vCPUs (AMD EPYC).", "search for the step's paths with the learned potential PET-MAD and D3(BJ) (87 atoms): 1,786 s on 16 vCPUs (AMD EPYC).", "r²SCAN+rVV10 relaxation in VASP, with the learned potential PET-MAD choosing the steps, 2 runs (85 to 87 atoms): 410 to 710 s each on 32 vCPUs (AMD EPYC).", "r²SCAN+rVV10 single point in VASP, after a rough start in RPBE, 5 runs (85 to 87 atoms): 247 to 1,826 s each on 32 vCPUs (AMD EPYC, Intel Xeon).", "r²SCAN+rVV10 search for saddles and their ends in VASP, with the learned potential PET-MAD choosing the steps (87 atoms): 86,744 s on 32 vCPUs (Intel Xeon).", "search for the lowest product with the learned potential PET-MAD and D3(BJ) (87 atoms): 218 s on 16 vCPUs (AMD EPYC).", "r²SCAN+rVV10 relaxation of a molecule in VASP, with the learned potential PET-MAD choosing the steps (2 atoms): 69 s on 8 vCPUs (AMD EPYC).", "r²SCAN+rVV10 single point of a molecule in VASP, after a rough start in RPBE (2 atoms): 72 s on 8 vCPUs (Intel Xeon).", "rev-vdW-DF2 single point of a molecule in VASP, after a rough start in RPBE (2 atoms): 39 s on 8 vCPUs (AMD EPYC).", "RPBE single point of a molecule in VASP, after a rough start in RPBE (2 atoms): 21 s on 8 vCPUs (AMD EPYC).", "HSE06-D3(BJ) single point of a molecule in VASP, after a rough start in RPBE (2 atoms): 29 s on 8 vCPUs (AMD EPYC).", "rev-vdW-DF2 single point in VASP, after a rough start in RPBE, 2 runs (85 to 87 atoms): 454 to 542 s each on 16 vCPUs (AMD EPYC).", "RPBE single point in VASP, after a rough start in RPBE, 2 runs (85 to 87 atoms): 239 to 307 s each on 16 vCPUs (AMD EPYC).", "HSE06-D3(BJ) single point in VASP, after a rough start in RPBE, 2 runs (85 to 87 atoms): 1,260 to 1,913 s each on 32 vCPUs (AMD EPYC, Intel Xeon).", "r²SCAN+rVV10 force constants by finite differences in VASP, 2 runs (85 to 87 atoms): 2,737 to 4,179 s each on 32 vCPUs (AMD EPYC, Intel Xeon).", "r²SCAN+rVV10 force constants by finite differences in VASP (2 atoms): 242 s on 8 vCPUs (AMD EPYC).", "r²SCAN+rVV10 relaxation in VASP, by a preconditioned L-BFGS, 2 runs (85 atoms): 991 to 3,316 s each on 32 vCPUs (AMD EPYC)."]}